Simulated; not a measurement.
{"material": "amorphous Y₀.₆Al₀.₄O₁.₅ on 4H-SiC", "family": "amorphous insulators on GaN and silicon carbide", "design": {"channel": "4H-SiC", "host": "Y", "guest": "Al", "share": 0.4, "nitrogen": 0}, "what": "one cell of amorphous Y₀.₆Al₀.₄O₁.₅", "formula": "Al17Y25O63", "method": "Quenched from the melt with the learned potential PET-MAD, which also gave the vibrations, and relaxed with its cell in r²SCAN (our DFT code). The gap with vibrations is from one snapshot, so its difference from the gap at rest is noisy. A gap is at Γ. It passes over one filled level for every 20 anions, and up to as many empty ones that are spread over fewer than ten atoms. The optical permittivity is from r²SCAN in VASP.", "check_against_measurements": {"summary": "Barriers for holes were compared with 18 photoemission values from three groups, mostly of simple oxides on GaN. A change of insulator within one group's values was 0.63 eV off, against 1.03 eV for predicting no change, but among the metal oxides alone it was hardly better than predicting no change. Barriers for electrons failed the same check (1.6 eV off, no better than no change), and oxynitrides, the interface's own dipole and the other properties are unchecked.", "properties": {"barrier for holes": {"bar": "missed, with an error in a change of 0.63 eV, where 0.5 was allowed and predicting no change gives 1.03", "least_change_taken_as_resolved": "0.65 eV"}}, "failed": {"barrier for electrons": "an error in a change of 1.63 eV, against a bar of 0.50 and 1.60 for predicting no change"}}, "known_limit": "Against 12 measured cases on GaN and SiC, ten of this method's conduction edges were within about 0.8 eV, as often high as low. MgO's was about 3 eV too low, and that of an oxide of Al and Ti 1.5 eV too high. So a change in the barrier for electrons between insulators was no better than predicting none.", "caveats": ["By our own rule, a cell is partly crystallised if its cations' strongest Bragg peak is over half a perfect crystal's. Glassy ones have 0.15 to 0.4 of it, and some lie between.", "The hybrid's gaps of these glasses can miss those of real films by about 2 eV either way. Silica's is 9.9 eV against a measured 8.9 (Afanas'ev and Stesmans, 2000), and MgO's barriers on GaN are 2.3 eV for holes and 0.1 for electrons, against a measured 1.2 and 2.8 (Supardan and colleagues, 2019)."], "quench_ps": 13.8, "partly_crystallised": false, "density_g_cm3": 4.363, "optical_permittivity_zz": 3.418, "gap_ev": {"r2scan": 4.42, "hse06": 5.411, "dielectric_dependent_pbe0": 6.541, "dielectric_dependent_pbe0_with_vibrations": 6.317}, "cations": {"Al": {"anions_around": 4.294, "median_bond_angstrom": 1.785}, "Y": {"anions_around": 6.64, "median_bond_angstrom": 2.325}}, "largest_force_left_ev_angstrom": 0.025, "structure_from_learned_potential": {"lattice_angstrom": [[11.232, 0.0, 0.0], [0.0, 11.232, 0.0], [0.0, 0.0, 11.232]], "sites_fractional": [["Al", 0.238, 0.345, 0.0638], ["O", 0.5369, 0.6683, 0.3804], ["O", 0.0002, 0.7673, 0.4002], ["Al", 0.3686, 0.9613, 0.5613], ["Y", 0.6804, 0.009, 0.1469], ["O", 0.5847, 0.6435, 0.7202], ["O", 0.1661, 0.1028, 0.3568], ["Y", 0.6655, 0.6364, 0.2238], ["O", 0.9083, 0.3475, 0.1515], ["O", 0.5905, 0.3674, 0.9414], ["O", 0.3853, 0.1054, 0.514], ["O", 0.3136, 0.9016, 0.6928], ["O", 0.8989, 0.0772, 0.408], ["O", 0.2716, 0.6242, 0.3461], ["Y", 0.4817, 0.4277, 0.0877], ["Al", 0.3115, 0.6037, 0.1978], ["Y", 0.4846, 0.2085, 0.877], ["O", 0.4836, 0.2902, 0.3603], ["Al", 0.9282, 0.6251, 0.41], ["Y", 0.0227, 0.7452, 0.1797], ["O", 0.1482, 0.2844, 0.9477], ["Al", 0.63, 0.3013, 0.3024], ["Y", 0.1493, 0.9142, 0.789], ["Y", 0.9544, 0.418, 0.5796], ["O", 0.0845, 0.2842, 0.6606], ["O", 0.1634, 0.2959, 0.1965], ["O", 0.8648, 0.2137, 0.8532], ["Y", 0.3321, 0.2029, 0.2799], ["O", 0.3747, 0.2596, 0.069], ["O", 0.2764, 0.6027, 0.6214], ["O", 0.6303, 0.6498, 0.9924], ["O", 0.6603, 0.9579, 0.3331], ["Al", 0.7819, 0.1464, 0.4885], ["Al", 0.7731, 0.2606, 0.7338], ["O", 0.7841, 0.6769, 0.3618], ["Y", 0.6888, 0.5176, 0.8354], ["O", 0.0085, 0.3083, 0.4152], ["O", 0.577, 0.8223, 0.1635], ["O", 0.6173, 0.4481, 0.2376], ["Y", 0.9942, 0.1878, 0.2317], ["Al", 0.2309, 0.9662, 0.3239], ["O", 0.5545, 0.4549, 0.5393], ["Al", 0.6944, 0.9697, 0.8672], ["Y", 0.885, 0.7671, 0.6845], ["Y", 0.6543, 0.626, 0.5359], ["Y", 0.7616, 0.2695, 0.0335], ["O", 0.8366, 0.9719, 0.7962], ["Al", 0.921, 0.5011, 0.1046], ["O", 0.2725, 0.0359, 0.9204], ["O", 0.3623, 0.9995, 0.239], ["Y", 0.4283, 0.487, 0.4037], ["Y", 0.1775, 0.72, 0.483], ["Al", 0.5128, 0.7402, 0.0485], ["Y", 0.4954, 0.8623, 0.3443], ["O", 0.327, 0.4469, 0.2222], ["O", 0.8549, 0.6012, 0.563], ["O", 0.0584, 0.5502, 0.4788], ["O", 0.6595, 0.0756, 0.5542], ["O", 0.5956, 0.9148, 0.7605], ["O", 0.8477, 0.1118, 0.1122], ["O", 0.0808, 0.7548, 0.6722], ["O", 0.0311, 0.0043, 0.6508], ["O", 0.8436, 0.6499, 0.1011], ["O", 0.6245, 0.2326, 0.7352], ["O", 0.984, 0.5602, 0.2574], ["O", 0.7473, 0.8766, 0.9867], ["O", 0.502, 0.8733, 0.5482], ["O", 0.0805, 0.8449, 0.9822], ["Y", 0.9398, 0.9747, 0.0122], ["O", 0.7501, 0.835, 0.5639], ["O", 0.419, 0.8141, 0.9558], ["Y", 0.4455, 0.7723, 0.7645], ["Y", 0.2569, 0.899, 0.0643], ["O", 0.8168, 0.4096, 0.724], ["O", 0.216, 0.6828, 0.1059], ["Y", 0.2504, 0.3888, 0.6547], ["O", 0.2952, 0.4768, 0.9938], ["O", 0.0447, 0.0704, 0.8648], ["O", 0.7184, 0.2726, 0.427], ["O", 0.6334, 0.0866, 0.9527], ["O", 0.2315, 0.6836, 0.8541], ["O", 0.8206, 0.679, 0.8387], ["O", 0.0536, 0.526, 0.0114], ["Al", 0.1635, 0.6329, 0.7258], ["Y", 0.5206, 0.2433, 0.5641], ["O", 0.864, 0.1846, 0.6249], ["O", 0.2881, 0.8855, 0.446], ["Y", 0.9933, 0.3862, 0.8705], ["O", 0.6356, 0.2095, 0.1769], ["Al", 0.1929, 0.5953, 0.9775], ["O", 0.8867, 0.8859, 0.1894], ["Al", 0.154, 0.1297, 0.9596], ["Al", 0.7738, 0.7212, 0.9796], ["Y", 0.0647, 0.1473, 0.5191], ["Al", 0.6353, 0.9332, 0.6071], ["O", 0.8309, 0.4504, 0.9686], ["O", 0.1612, 0.8653, 0.236], ["O", 0.1009, 0.0744, 0.0963], ["O", 0.4543, 0.6259, 0.1402], ["Al", 0.9348, 0.0891, 0.7516], ["O", 0.3904, 0.2804, 0.7235], ["O", 0.0834, 0.5013, 0.7416], ["Y", 0.8378, 0.8874, 0.3777], ["Y", 0.1353, 0.4379, 0.3355], ["O", 0.275, 0.3709, 0.4643]]}, "structure_after_r2scan": {"lattice_angstrom": [[10.915, 0.062, 0.274], [0.062, 11.254, 0.378], [0.274, 0.378, 11.45]], "sites_fractional": [["Al", 0.2318, 0.35, 0.0573], ["O", 0.5172, 0.6627, 0.3878], ["O", 0.9903, 0.7564, 0.3941], ["Al", 0.3582, 0.9491, 0.568], ["Y", 0.6888, 0.983, 0.1386], ["O", 0.5813, 0.6418, 0.719], ["O", 0.1797, 0.1079, 0.3425], ["Y", 0.6623, 0.6379, 0.2293], ["O", 0.8981, 0.3462, 0.1594], ["O", 0.5905, 0.3661, 0.9387], ["O", 0.3504, 0.1015, 0.5455], ["O", 0.3085, 0.8882, 0.7047], ["O", 0.894, 0.0744, 0.3996], ["O", 0.2567, 0.6041, 0.3256], ["Y", 0.4986, 0.4173, 0.0995], ["Al", 0.3057, 0.5807, 0.1775], ["Y", 0.4758, 0.1987, 0.8904], ["O", 0.4813, 0.2718, 0.3813], ["Al", 0.9153, 0.6143, 0.4015], ["Y", 0.0171, 0.7503, 0.178], ["O", 0.1605, 0.3015, 0.934], ["Al", 0.6291, 0.3041, 0.315], ["Y", 0.1261, 0.9059, 0.7754], ["Y", 0.9404, 0.3959, 0.5745], ["O", 0.0707, 0.2774, 0.6838], ["O", 0.1553, 0.3034, 0.1897], ["O", 0.8717, 0.2251, 0.8635], ["Y", 0.3522, 0.2037, 0.2563], ["O", 0.373, 0.2665, 0.064], ["O", 0.2723, 0.5963, 0.603], ["O", 0.6283, 0.6608, 0.9788], ["O", 0.6539, 0.9514, 0.3258], ["Al", 0.7954, 0.154, 0.4927], ["Al", 0.7664, 0.2572, 0.7493], ["O", 0.7697, 0.6795, 0.3645], ["Y", 0.6839, 0.52, 0.8425], ["O", 0.0175, 0.2928, 0.4244], ["O", 0.5716, 0.8143, 0.1632], ["O", 0.6073, 0.4557, 0.2635], ["Y", 0.9917, 0.183, 0.2402], ["Al", 0.2347, 0.9661, 0.3198], ["O", 0.5367, 0.4391, 0.5469], ["Al", 0.7114, 0.9816, 0.86], ["Y", 0.8839, 0.7194, 0.6579], ["Y", 0.6311, 0.6079, 0.537], ["Y", 0.7599, 0.2696, 0.0398], ["O", 0.8635, 0.0072, 0.802], ["Al", 0.9155, 0.4999, 0.1066], ["O", 0.3151, 0.0673, 0.9343], ["O", 0.3739, 0.9972, 0.2358], ["Y", 0.4193, 0.4767, 0.403], ["Y", 0.1734, 0.7065, 0.4604], ["Al", 0.5095, 0.7382, 0.0517], ["Y", 0.4907, 0.8562, 0.3481], ["O", 0.3402, 0.4234, 0.2374], ["O", 0.8343, 0.5749, 0.5499], ["O", 0.0474, 0.5398, 0.4721], ["O", 0.6611, 0.0792, 0.5483], ["O", 0.6124, 0.9193, 0.7623], ["O", 0.8449, 0.1132, 0.1202], ["O", 0.0798, 0.7575, 0.6556], ["O", 0.0629, 0.0348, 0.6394], ["O", 0.8407, 0.6515, 0.0975], ["O", 0.6193, 0.2115, 0.7434], ["O", 0.9725, 0.5554, 0.2557], ["O", 0.7617, 0.8764, 0.9756], ["O", 0.5045, 0.8774, 0.5548], ["O", 0.0832, 0.8558, 0.9785], ["Y", 0.9468, 0.0002, 0.9984], ["O", 0.7614, 0.8377, 0.5653], ["O", 0.4121, 0.8156, 0.9627], ["Y", 0.4577, 0.7824, 0.7791], ["Y", 0.2575, 0.9134, 0.062], ["O", 0.8062, 0.4096, 0.7333], ["O", 0.2093, 0.6878, 0.1027], ["Y", 0.2442, 0.3937, 0.6696], ["O", 0.2941, 0.4951, 0.0288], ["O", 0.0764, 0.0834, 0.8528], ["O", 0.7358, 0.2818, 0.4213], ["O", 0.6395, 0.0812, 0.9601], ["O", 0.2313, 0.6737, 0.8417], ["O", 0.8319, 0.6743, 0.8335], ["O", 0.0507, 0.5255, 0.0078], ["Al", 0.167, 0.6367, 0.7139], ["Y", 0.5092, 0.2337, 0.5802], ["O", 0.8573, 0.2004, 0.6288], ["O", 0.2876, 0.8833, 0.4476], ["Y", 0.9856, 0.3968, 0.8692], ["O", 0.6064, 0.2458, 0.1764], ["Al", 0.1868, 0.6074, 0.9787], ["O", 0.8765, 0.8874, 0.184], ["Al", 0.176, 0.1444, 0.9466], ["Al", 0.7807, 0.7215, 0.9691], ["Y", 0.152, 0.1694, 0.522], ["Al", 0.6422, 0.935, 0.6066], ["O", 0.8229, 0.4558, 0.9777], ["O", 0.1616, 0.8677, 0.2404], ["O", 0.1097, 0.0822, 0.0822], ["O", 0.4588, 0.6152, 0.1418], ["Al", 0.9716, 0.1278, 0.7374], ["O", 0.3807, 0.2767, 0.7343], ["O", 0.0738, 0.5109, 0.7328], ["Y", 0.8357, 0.8933, 0.378], ["Y", 0.1297, 0.4299, 0.3343], ["O", 0.2576, 0.3566, 0.4866]]}, "run_times": ["r²SCAN and HSE06 on the channel's crystal in our DFT code (8 atoms): 8 s on 16 vCPUs (Intel Xeon).", "melt, quench and vibrations of the glass with PET-MAD, 6 runs (105 atoms): 1,989 to 2,184 s each on 4 vCPUs (AMD EPYC).", "r²SCAN relaxation of the glass in our DFT code, 6 runs (105 atoms): 94 to 702 s each on 16 vCPUs (AMD EPYC, Intel Xeon).", "levels of the glass in our DFT code, once with HSE06 and twice with dielectric-dependent PBE0, 6 runs (105 atoms): 182 to 399 s each on 16 vCPUs (AMD EPYC, Intel Xeon).", "melt and quench of the insulator on the channel with PET-MAD, 10 runs (280 atoms): 709 to 1,714 s each on 16 vCPUs (AMD EPYC, Intel Xeon).", "r²SCAN relaxation of the stack in our DFT code, 10 runs (376 atoms): 167 to 367 s each on 16 vCPUs (AMD EPYC)."]}